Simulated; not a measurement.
{"formula": "Ti5MnGa2", "space_group": "I4/mmm", "property": "magnetic ground state among collinear orders", "method": {"name": "r²SCAN", "program": "dft", "known_error": "On metals of V to Ni other than oxides and halides in our tests, it told rightly whether a magnet has a net moment or is an antiferromagnet in 82 of 96, made strong magnets' net moments 14% too large on average, and gave moments to 13 of 22 that have no magnetic order. Its competing phases and elements may have used any of our builds. Put on one zero, their energies agreed within 0.13 meV per atom in nine of ten, but about one magnetic run in fifty ended in another state."}, "notes": ["The moments are spins alone, and a site's is that within a sphere whose radius is about 0.4 of its atom's shortest bond.", "A label such as Ti1 counts that element's sites, in the structure's order.", "The polarisation is averaged over about 0.1 eV.", "Moments that are too large can reverse the polarisation's sign, as they do in iron.", "In our tests r²SCAN made most magnetic metals' net moments too large, a few by over half. A weak moment can be several times too large, and even a large one may not be real."], "caution": "Some of these results are doubtful; see the notes after them.", "structure": {"cell": {"a": 4.525, "c": 12.116}, "sites": [["Ti", "2a", 0, 0, 0], ["Ti", "8g", 0, 0.5, 0.1216], ["Mn", "2b", 0, 0, 0.5], ["Ga", "4e", 0, 0, 0.2486]], "relaxed_in": "r²SCAN", "starting_structure": "a calculated one from the Alexandria database"}, "values": {"magnetic_order": "ferrimagnetic", "kind_of_order_is_decided_in_this_method": true, "net_moment_μB_per_formula_unit": 2.07, "magnetisation_T": 0.19, "site_moments_μB": {"Ti1": 0.98, "Ti2": 0.52, "Mn": -1.93}, "spin_polarisation_at_fermi_level_percent": 19, "list_of_orders": [{"order": "the ground state's order (spins opposed in all of the Mn–Ti1 pairs at 3.20 Å, none of the Ti1–Ti1 pairs at 4.53 Å and all of the Mn–Ti1 pairs at 6.06 Å)", "energy_meV_per_magnetic_atom": 0}, {"order": "spins opposed in all of the Mn–Ti1 pairs at 3.20 Å, none of the Ti1–Ti1 pairs at 4.53 Å and none of the Mn–Ti1 pairs at 6.06 Å", "energy_meV_per_magnetic_atom": 8.0}, {"order": "spins opposed in half of the Ti1–Ti1 pairs at 4.53 Å (no moment on Mn)", "energy_meV_per_magnetic_atom": 26}]}, "ground_state": {"method": "r²SCAN", "program": "dft", "energy_above_hull_meV_per_atom": 93}, "notes_on_the_results": {"notes": ["By their coarse meshes of k-points, the list's energies can be several meV off.", "Spins are opposed in all of the Mn–Ti1 pairs at 3.20 Å and in none of the Mn–Mn pairs at 4.53 Å.", "This is the lowest state found from 15 collinear starts. The list's distances and energies, per magnetic atom, are from rougher runs with fewer k-points, on the structure relaxed from parallel spins. Some spins of a parallel start turned over by themselves, so there is no relaxed parallel state to compare with. The list leaves out further states, from +31 up. The atoms that count as magnetic here are 1/5 of the Ti and all of the Mn."]}}